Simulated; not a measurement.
{"formula": "Mn(CO3)2", "space_group": "P2_1/c", "property": "magnetic ordering temperature, exchange couplings and magnons", "method": {"name": "r²SCAN+U (U = 1.7 eV on Mn) fit to collinear orders' energies, with a classical Monte Carlo", "program": "The DFT code and UppASD 6.0.2", "known_error": "On oxides and fluorides with a U it was mostly too low, and came within a quarter of the measured ordering temperature for 7 of 9 in our first test but only 1 of 11 in a second, where it gave 0.1 to 2 times the measured one, and it was far too high for a ferromagnetic iodide."}, "notes": ["The couplings are from the energies of collinear orders, with the relaxed crystal held. 18 runs were made, in cells of up to 36 atoms. The k-meshes have 30 to 60 points.", "The Curie–Weiss temperature is much rougher than an ordering temperature, and can have the wrong sign where couplings compete.", "A coupling's neighbours are the number of such pairs that an atom of its first site has, on average.", "With the same couplings, quantum spins S would have mean-field and Curie–Weiss temperatures (S + 1)/S times as large as these classical ones.", "With a U the couplings and magnons may still be too strong. Classical spins order too low, which can hide that in the temperature.", "The remaining notes are on the crystal's structure and ground state.", "In our tests on oxides, the gap in r²SCAN with a U missed measured ones by 0.5 eV on average, and was about as often too wide as too narrow.", "r²SCAN+U can choose the wrong magnetic order, or give one to a crystal that really has none."], "values": {"curie_temperature_K": 17, "mean_field_temperature_K": 31, "curie_weiss_temperature_K": 31, "model_keeps_the_order": true, "magnon_bandwidth_meV": 12, "spin_wave_stiffness_meV_Å2": 11, "exchange_stiffness_pJ_per_m": 0.14, "mean_spins_with_what_they_induce_μB": {"Mn": 3.0}, "chief_couplings": [{"pair": "Mn–Mn", "distance_Å": 4.51, "neighbours": 2, "J_meV": 2.94}, {"pair": "Mn–Mn", "distance_Å": 5.13, "neighbours": 4, "J_meV": -0.26}, {"pair": "Mn–Mn", "distance_Å": 5.16, "neighbours": 4, "J_meV": 0.78}, {"pair": "Mn–Mn", "distance_Å": 6.95, "neighbours": 2, "J_meV": -0.04}]}, "structure": {"cell": {"a": 4.507, "b": 5.295, "c": 8.779, "beta": 120.33}, "sites": [["Mn", "2a", 0, 0, 0], ["C", "4e", 0.3509, 0.2444, 0.3473], ["O", "4e", 0.0764, 0.2696, 0.3541], ["O", "4e", 0.354, 0.7096, 0.5161], ["O", "4e", 0.3409, 0.1628, 0.208]], "relaxed_in": "r²SCAN+U (U = 1.7 eV on Mn)", "starting_structure": "a calculated one from the Open Quantum Materials Database"}, "ground_state": {"method": "r²SCAN+U", "program": "dft", "energy_above_hull_meV_per_atom": 50, "magnetic_order": "ferromagnetic"}, "notes_on_the_results": {"notes": ["They are fitted to E = −Σ J e·e over pairs of unit vectors, so a positive J favours parallel spins. There are 7 couplings, out to 8.8 Å, which take in those of longer bonds. Of the couplings, 3 are too small to tell from none, and taken as none. The fit has no separate term for 3 bonds within that reach, the shortest at 6.95 Å, so their couplings are either missing or taken in by others. The fit misses the energies by 0.03 meV per spin, where those energies span 9.0 meV per spin.", "All of one atom's couplings add up to: Mn +7.89 meV.", "In the model this order is stable against every small turn, so no spiral, canting or other order lies lower.", "The magnons are from linear spin-wave theory without anisotropy. Their stiffness is the geometric mean of three principal values that run from 4.2 to 47 meV Å²."]}, "run_times": {"this_property": ["r²SCAN+U single point, 17 runs (spin-polarised): from 8 s (18 atoms, 60 k-points) to 18 s (36 atoms, 36 k-points) on 16 vCPUs (AMD EPYC), summing to 3.2 min.", "r²SCAN+U single point (18 atoms, 60 k-points, spin-polarised): 15 s on 4 vCPUs (AMD EPYC).", "UppASD, classical Heisenberg Monte Carlo temperature scan with the model's ground state and spin waves (2 spins and 12 couplings per cell, supercells of some thousands of spins): 24 s on 16 vCPUs (AMD EPYC).", "Together these used 59 vCPU-minutes."]}}